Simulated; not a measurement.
{"formula": "Pd14AuIn", "space_group": "Amm2", "property": "plasma frequency and Fermi velocity", "method": {"name": "r²SCAN", "program": "The DFT code and BoltzTraP2 26.3.1", "known_error": "In our tests on 28 metals, its plasma frequencies missed the measured ones by 13% in the median and were mostly too high, most of all in the magnets Fe and FeSn, at 1.7 and 2.6 times the measured."}, "notes": ["BoltzTraP2 interpolated the bands from 7168 irreducible k-points. The sums over the Fermi surface are at 300 K, without spin–orbit coupling. The plasma frequency is Drude's, unscreened. All electrons are taken to have one mean free path λ, which isn't calculated. Correlations that make electrons heavier are left out.", "These are the figures of the magnetic order that is given, and can change much with that order."], "caution": "The crystal's structure or ground state is in some doubt; see the notes after the results.", "structure": {"cell": {"a": 9.151, "b": 5.598, "c": 9.608}, "sites": [["Pd", "2a", 0, 0, 0.0003], ["Pd", "2a", 0, 0, 0.5], ["Pd", "4c", 0.2473, 0, 0.167], ["Pd", "4c", 0.2485, 0, 0.6674], ["Pd", "4d", 0, 0.25, 0.2499], ["Pd", "4e", 0.5, 0.2491, 0.0852], ["Pd", "8f", 0.2475, 0.2493, 0.918], ["Au", "2b", 0.5, 0, 0.335], ["In", "2b", 0.5, 0, 0.8351]], "relaxed_in": "r²SCAN", "starting_structure": "a calculated one from the Alexandria database"}, "values": {"plasma_frequency_eV": 4.14, "rms_fermi_velocity_1e5_m_per_s": 2.99, "resistivity_times_mean_free_path_1e-16_ohm_m2": 10.7, "lowest_plasma_frequency_eV": 3.26, "highest_plasma_frequency_eV": 4.69, "resistivity_times_mean_free_path_along_best_axis_1e-16_ohm_m2": 8.5, "resistivity_times_mean_free_path_along_worst_axis_1e-16_ohm_m2": 15.8, "spin_polarisation_of_current_percent": 16}, "ground_state": {"method": "r²SCAN", "program": "dft", "energy_above_hull_meV_per_atom": 34, "magnetic_order": "ferromagnetic", "kind_of_order_is_decided_in_this_method": false}, "notes_on_the_results": {"notes": ["The plasma frequency is 4.69 eV along b, 4.35 along c and 3.26 along a, with a root mean square of 4.14.", "The resistivity times λ is 8.50 × 10⁻¹⁶ Ω m² along b, 10.1 along c and 15.8 along a, with a harmonic mean of 10.7.", "The mean plasma frequency is 3.15 eV for the majority spin and 2.69 eV for the minority spin, which add in squares. In these sums the two spins have 0.17 and 0.96 states per eV and atom, with root-mean-square velocities of 5.87 and 2.11 × 10⁵ m/s. With one relaxation time, the current's spin polarisation is 16%, in favour of the majority spin.", "The remaining notes are on the crystal's structure and ground state.", "The magnetic order is undecided, since the lowest states are too close to rank with confidence. DFT often gives a metal weak moments that the real one lacks, so this one's may not be real."]}, "run_times": {"this_property": ["r²SCAN single point with band energies, 56 runs (16 atoms, 960 k-points, spin-polarised): from 2.5 min (bands at 154 k-points) to 6.8 min (bands at 266 k-points) on 16 vCPUs (Intel Xeon), summing to 4.2 h.", "BoltzTraP2, band interpolation and Boltzmann transport, 5 runs (16 atoms, 46 bands): from 12 s (72 irreducible k-points) to 69 s (2,712 irreducible k-points) on 4 vCPUs (AMD EPYC), summing to 2.3 min.", "BoltzTraP2, band interpolation and Boltzmann transport (16 atoms, 46 bands, 7,168 irreducible k-points): 3.6 min on 32 vCPUs (AMD EPYC).", "Together these used 69 vCPU-hours."]}}